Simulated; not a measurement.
{"formula": "AlN", "space_group": "P6_3mc", "property": "the optical frequencies, with the atoms that move in each", "method": {"name": "lattice dynamics at Γ, starting from the crystal as relaxed in HSE06", "program": "our DFT code", "run_in": "HSE06", "as_run": ["Our DFT code calculated the vibrations at Γ by perturbation theory in HSE06, for the relaxed crystal."], "in_general": "The harmonic frequencies at the zone centre of the primitive cell are calculated in the ground state's own method and magnetic order, for a metal or an insulator. They leave out the longitudinal shift, anharmonicity and the rest of the zone, so they can't show that a crystal is stable. Against 15 or more crystals' measurements, r²SCAN's and HSE06's highest frequency was typically 2 or 3% off, more if soft. Our DFT code gives the force constants, or VASP the forces on displaced atoms, from which our own scripts take them. The scripts impose the crystal's symmetry and the acoustic sum rule, and find the modes."}, "notes": ["Our DFT code calculated the vibrations at Γ by perturbation theory in HSE06, for the relaxed crystal."], "values": {"lowest_optical_vibration_at_Γ_in_cm⁻¹": 248, "highest_vibration_at_Γ_without_the_longitudinal_shift_in_cm⁻¹": 745}, "structure": {"cell": {"a": 3.105, "c": 4.967}, "sites": [["Al", "2b", "1/3", "2/3", 0], ["N", "2b", "1/3", "2/3", 0.3821]], "relaxed_in": "HSE06", "starting_structure": "a measured one from the Crystallography Open Database"}, "notes_on_the_results": {"notes": ["Optical vibrations at Γ in cm⁻¹, each with the element that has the largest share of its kinetic energy: 248 (×2, 71% Al), 559 (100% Al), 620 (66% N), 666 (×2, 71% N), 679 (×2, 66% N), 745 (100% N). In a polar crystal these are the transverse frequencies.", "Each element's frequency in cm⁻¹, if one of its atoms moved in every primitive cell, all in step, with the other atoms held, as a root mean square over sites and directions: Al 429 and N 589. That leaves out the forces between an atom and its own copies, the nearest 3.1 Å away, so an atom that moved alone could be far faster. The root mean square of all the frequencies at Γ, with the three acoustic ones as zero, is 515 cm⁻¹."]}, "run_times": {"this_calculation": ["Our DFT code, HSE06 DFPT Γ-point phonons with their ground state (4 atoms, 320 k-points): 54 s on 16 vCPUs (Intel Xeon)."]}}